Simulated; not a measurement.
{"formula": "Hf6Zr3O", "space_group": "Cmc2_1", "property": "Bader charges", "method": {"name": "r²SCAN, with Bader's analysis of the density", "program": "our DFT code", "known_error": "In our tests on over 100 crystals, our DFT code's and VASP's mean charges of an element differed by 0.01 e in the median, and by about 0.3 e at most, in perchlorates, where our DFT code's match a calculation with all the electrons."}, "notes": ["Sites are numbered by element in the order of the structure's list, and are given only where an element's atoms differ by 0.05 e or more.", "A Bader charge is not an oxidation state: in a salt it's usually smaller, and in an alloy it also counts how the atoms share the space.", "Our own script averages the atoms' charges, and gives any maximum of the density on a bond between two like atoms of a non-metal or metalloid to those atoms.", "Electrons between the atoms, as in an electride, count as an atom's unless the density has a maximum there.", "The values leave out spin–orbit coupling."], "values": {"mean_charges_e": {"Hf": -0.04, "Zr": 0.58, "O": -1.51}, "charges_of_unlike_sites_e": {"Hf1": 0.06, "Hf2": 0.11, "Hf3": -0.31, "Hf4": 0.11, "Zr1": 0.43, "Zr2": 0.66}, "mean_basin_volumes_Å3": {"Hf": 23.1, "Zr": 19.4, "O": 10.1}}, "structure": {"cell": {"a": 9.692, "b": 16.711, "c": 5.11}, "sites": [["Hf", "4a", 0, 0.0562, 0], ["Hf", "4a", 0, 0.2773, 0.4951], ["Hf", "8b", 0.1659, 0.4443, 0.4997], ["Hf", "8b", 0.1668, 0.2217, 0.0023], ["Zr", "4a", 0, 0.3904, 1.0002], ["Zr", "8b", 0.1658, 0.1103, 0.4947], ["O", "4a", 0, 0.1679, 0.7535]], "relaxed_in": "r²SCAN", "starting_structure": "a calculated one from the Alexandria database"}, "ground_state": {"method": "r²SCAN", "program": "our DFT code", "energy_above_hull_meV_per_atom": 21, "magnetic_order": "none"}, "run_times": {"this_property": ["Our DFT code, r²SCAN single point with Bader charges (20 atoms, 224 k-points): 90 s on 16 vCPUs (AMD EPYC)."]}}